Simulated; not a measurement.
{"formula": "Y2IrIn8", "space_group": "P4/mmm", "property": "relaxed structure and formation energy", "method": {"name": "r²SCAN", "program": "dft", "known_error": "On alloys and other crystals with few anions or none in our tests, it missed measured formation enthalpies by 0.05 eV per atom and volumes by 1.5% on average. Its competing phases and elements may have used any of our builds. Put on one zero, their energies agreed within 0.13 meV per atom in nine of ten, but about one magnetic run in fifty ended in another state."}, "notes": ["A learned potential took the relaxation's first steps, and DFT finished it. No distortion of lower symmetry was looked for, except any that an order of spins or orbitals brings, so the crystal may be unstable against one.", "The values with spin–orbit coupling rest on a further run, with no atom moved. All the others leave it out.", "The hull is built from a list of measured and predicted phases of these elements, in the same method. Most of those were relaxed by a learned potential and then loosely by DFT, which in a few left the potential's cell as it was.", "In our tests the cohesive energies of 22 transition metals missed by 0.4 eV per atom on average, and a compound carries its elements' errors in proportion.", "The states at the Fermi level are averaged over about 0.1 eV.", "A label such as In1 counts that element's sites, in the structure's order.", "The formation energy is relative to hcp Y (ferromagnetic in r²SCAN, unlike the real metal; the moments lower that metal by about 40 meV per Y atom), fcc Ir and tetragonal In.", "Our list of phases has no other structure of this formula, so none was compared."], "structure": {"cell": {"a": 4.624, "c": 12.094}, "sites": [["Y", "2g", 0, 0, 0.308], ["Ir", "1a", 0, 0, 0], ["In", "2e", 0, 0.5, 0.5], ["In", "2h", 0.5, 0.5, 0.3074], ["In", "4i", 0, 0.5, 0.1229]], "relaxed_in": "r²SCAN", "before_relaxation": {"source": "a calculated one, made by putting other elements into a structure from the Materials Project or the Crystallography Open Database and relaxing it with the learned potential PET-OMat", "space_group": "P4/mmm", "cell": {"a": 4.687, "c": 12.12}, "sites": [["Y", "2g", 0, 0, 0.3084], ["Ir", "1a", 0, 0, 0], ["In", "2e", 0, 0.5, 0.5], ["In", "2h", 0.5, 0.5, 0.3104], ["In", "4i", 0, 0.5, 0.1234]]}}, "values": {"formation_energy_eV_per_atom": -0.502, "energy_above_hull_meV_per_atom": 0, "cohesive_energy_eV_per_atom": 3.64, "band_gap_eV": 0.0, "states_at_fermi_level_per_eV_per_atom": 0.36, "unenhanced_sommerfeld_coefficient_mJ_per_K2_per_mol_of_atoms": 0.84, "density_g_per_cm3": 8.27, "volume_Å3_per_atom": 23.51, "magnetic_order": "none", "formation_energy_with_spin_orbit_eV_per_atom": -0.503, "band_gap_with_spin_orbit_eV": 0.0, "states_at_fermi_level_with_spin_orbit_per_eV_per_atom": 0.37, "dimensions_of_bonding": 3, "is_polar": false, "nearest_neighbours_Å": {"Ir–In": 2.75, "In–In": 2.97, "Y–In": 3.22}, "neighbours": {"Y": "12 In (4 at 3.22, 4 at 3.27 and 4 at 3.28 Å)", "Ir": "8 In at 2.75 Å [cube]", "In1": "8 In (4 at 3.27 and 4 at 3.28 Å) and 4 Y at 3.28 Å [cuboctahedron]", "In2": "8 In (4 at 3.21 and 4 at 3.28 Å) and 4 Y at 3.27 Å [cuboctahedron]", "In3": "2 Ir at 2.75 Å, 7 In (1 at 2.97, 2 at 3.21 and 4 at 3.27 Å) and 2 Y at 3.22 Å"}, "shortest_distances_of_other_pairs_Å": {"Y–Ir": 3.72}, "lowest_mixture_of_other_formulas": [{"formula": "YIrIn5", "space_group": "P4/mmm", "share_of_atoms": 0.636, "formation_energy_eV_per_atom": -0.482, "structure_is_by_analogy": true}, {"formula": "YIn3", "space_group": "Pm-3m", "share_of_atoms": 0.364, "formation_energy_eV_per_atom": -0.528, "structure_is_from": "the Materials Project"}], "energy_above_that_mixture_meV_per_atom": -3}, "notes_on_the_results": {"notes": ["The relaxed crystal is itself among the listed phases, one built by analogy with a form of Ce₂IrIn₈.", "No moments survive from a start with parallel spins."]}, "run_times": {"relaxation_and_ground_state": ["r²SCAN single point, 4 runs (11 atoms): from 10 s (128 k-points, light settings) to 18 s (324 k-points) on 4 vCPUs (AMD EPYC), summing to 54 s.", "r²SCAN relaxation, 2 runs (11 atoms, 4 steps): 7 s (144 k-points) and 11 s (324 k-points) on 16 vCPUs (AMD EPYC).", "r²SCAN single point with band energies (11 atoms, 196 k-points, bands at 101 k-points): 12 s on 16 vCPUs (AMD EPYC).", "r²SCAN single point with density of states (11 atoms, 147 k-points, 1,176-point k-mesh for the density of states): 8 s on 16 vCPUs (AMD EPYC).", "r²SCAN+SOC single point with density of states (11 atoms, 147 k-points, 1,176-point k-mesh for the density of states): 31 s on 16 vCPUs (AMD EPYC).", "Together these used 22 vCPU-minutes."]}}